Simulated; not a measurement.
{"material": "amorphous Ge₄₈Sb₁₄Te₃₈", "nominal_atomic_percent": {"Ge": 48.0, "Sb": 14.0, "Te": 38.0}, "how_its_cells_were_made": "A learned potential (a NEP) cooled 6 melts of about 100 atoms (starting temperature 1200 K) at 0.7 K/ps, under 0.3 GPa, and another, PET-MAD, annealed them. VASP, in r²SCAN+rVV10 without spin, then relaxed each glass's atoms and volume at 0 K. The melts were cooled under a load, which was chosen to bring six trial glasses near their measured densities. So fast a quench leaves more disorder than a real glass has, and the composition may really crystallise or unmix.", "cell": "Number 5 of 6. One cell's values scatter about the glass's.", "atoms_in_the_cell": {"Ge": 48, "Sb": 14, "Te": 38}, "structure": {"method": "A learned potential's quench, last relaxed in r²SCAN+rVV10 by our DFT code.", "cubic_cell_side_angstrom": 14.417, "positions_angstrom": {"Ge": [[8.42, 5.59, 10.35], [6.94, 1.71, 2.46], [8.69, 3.42, 2.85], [11.87, 4.97, 6.7], [7.91, 13.32, 4.78], [9.46, 8.9, 12.0], [0.74, 4.42, 8.54], [3.2, 5.43, 14.2], [0.08, 0.44, 2.35], [13.61, 6.32, 8.02], [7.94, 1.45, 8.48], [4.93, 13.66, 7.03], [10.1, 13.9, 0.53], [4.13, 1.88, 9.42], [11.46, 1.56, 0.75], [0.48, 2.77, 10.42], [11.89, 1.26, 7.93], [13.36, 1.47, 13.49], [13.85, 0.68, 9.51], [4.06, 12.49, 13.58], [7.79, 9.02, 10.15], [2.89, 5.37, 7.8], [7.73, 14.1, 1.3], [11.12, 12.36, 2.19], [8.58, 9.88, 14.11], [5.4, 6.17, 2.73], [6.34, 13.41, 13.83], [1.23, 6.81, 2.59], [2.42, 13.37, 0.79], [0.25, 11.81, 4.53], [8.26, 8.78, 7.64], [13.63, 9.67, 5.0], [10.24, 10.02, 1.72], [13.55, 8.05, 3.13], [0.31, 4.42, 4.02], [1.17, 1.17, 0.22], [7.84, 11.85, 12.76], [13.98, 9.75, 9.42], [7.69, 2.56, 6.25], [13.59, 12.55, 2.46], [5.95, 0.16, 9.31], [2.45, 5.24, 5.35], [1.21, 13.45, 8.6], [3.74, 13.83, 2.93], [12.26, 11.63, 9.22], [8.79, 3.11, 10.13], [11.27, 10.48, 5.35], [5.52, 10.39, 5.53]], "Sb": [[4.5, 9.91, 12.58], [10.07, 13.27, 12.22], [3.13, 7.89, 8.74], [2.76, 11.42, 3.84], [0.6, 8.52, 7.21], [13.1, 3.76, 12.17], [6.38, 8.38, 14.29], [0.63, 7.62, 12.65], [7.99, 5.87, 3.55], [5.98, 1.0, 4.86], [1.83, 3.54, 1.52], [2.77, 2.21, 11.74], [6.31, 11.15, 10.71], [6.68, 5.06, 6.0]], "Te": [[5.06, 2.4, 0.8], [11.0, 9.67, 7.82], [11.32, 3.38, 9.54], [6.24, 7.0, 10.79], [2.77, 7.73, 4.53], [9.21, 6.23, 7.92], [6.15, 0.86, 11.94], [12.28, 8.56, 0.89], [7.21, 11.91, 2.66], [0.63, 11.42, 0.62], [9.98, 6.36, 12.35], [12.3, 5.91, 4.08], [5.03, 4.21, 8.77], [11.47, 10.66, 11.79], [9.51, 9.03, 4.08], [14.13, 4.96, 0.23], [9.92, 2.37, 4.96], [1.92, 1.02, 4.06], [9.85, 14.06, 8.67], [3.17, 13.71, 11.38], [1.44, 10.06, 11.25], [2.54, 7.96, 0.52], [2.65, 1.08, 7.44], [10.67, 13.09, 4.73], [13.44, 13.87, 11.82], [8.65, 2.04, 12.55], [3.26, 11.48, 6.66], [7.33, 11.86, 6.92], [5.61, 8.94, 2.45], [12.6, 1.98, 3.05], [2.62, 5.82, 11.61], [14.05, 3.12, 6.44], [12.88, 7.45, 10.29], [10.22, 3.88, 0.78], [5.93, 5.22, 0.13], [5.47, 8.2, 7.07], [4.53, 3.85, 4.38], [13.82, 13.17, 6.6]]}}, "density": {"method": "The volume that VASP's r²SCAN+rVV10 gave after the learned potential's quench.", "known_error": "It was about 4% under the measured density in 32 chalcogenide glasses and films.", "g_per_cm3": 5.56}, "thermal_conductivity": {"method": "Calculated by the harmonic theory of Allen and Feldman, in r²SCAN+rVV10 without spin, by our plane-wave PAW DFT code. That relaxed the cell's atoms again at its volume, to 0.003 eV/Å, and found its force constants by perturbation theory, at 300 eV and Γ. They were interpolated to 4×4×4 wavevectors. The long-ranged forces of the Born charges are left out in this cell, where the filled and empty levels at that k-point, which may be a defect's, lie within 0.5 eV, and the levels there are smeared by 0.05 eV. A mode's diffusivity sums its couplings to the others by the heat flux, and we gave that sum's delta function a Gaussian's standard deviation of 0.35 meV, which is four spacings of the lower half of the modes. The modes have Bose–Einstein statistics, and the structure is frozen at every temperature. Anharmonicity, the long free paths of sound waves, any electrons' heat and a film's interfaces are left out.", "known_error": "It usually reads low, and it failed its check on changes. For about 35 chalcogenide glasses and films at room temperature, it gave a median of about 0.75 of the measured value, and 0.6 to 1.15 for eight in ten. Most bulk selenides read about 0.7, as did Ge₂Sb₂Te₅, the best-measured film, while one laboratory's films and two Te-rich glasses mostly read high. It followed the changes among bulk Ge–Ga–Se glasses, but among like tellurides it did worse than assuming none. Other temperatures are unchecked, and many such glasses soften or crystallise below 600 K.", "cautions": ["Some of these results are doubtful; see the notes after them."], "at_300_k_w_per_m_k": 0.167, "along_x_y_and_z_at_300_k_w_per_m_k": [0.179, 0.162, 0.16], "by_temperature_w_per_m_k": {"100 K": 0.154, "150 K": 0.162, "200 K": 0.165, "250 K": 0.166, "300 K": 0.167, "400 K": 0.168, "500 K": 0.168, "600 K": 0.169}, "notes_on_the_results": {"cautions": ["In this cell, some interpolated modes away from Γ are imaginary, and are left out."]}}, "run_times": ["r²SCAN+rVV10 relaxation, perturbation theory and Allen–Feldman sums in our DFT code (100 atoms): 1,002 s on 16 vCPUs (AMD EPYC)."]}